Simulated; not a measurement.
{"formula": "Ag2HgGeS4", "space_group": "I-42m", "property": "point defect", "of": {"defect": "Hg on Ag's site"}, "method": {"name": "r²SCAN supercell at one k-point, searched from several starting structures in PBEsol, corrected for its size, and set against HSE06's band edges", "program": "VASP 6.6.1, with our DFT code for the band edges and the permittivity, and pydefect 0.10.1 for the correction"}, "notes": ["Only the nearest neighbours are listed, so longer bonds may be left out.", "The remaining notes are on the crystal's structure and ground state.", "r²SCAN puts Cu's and Ag's filled d levels too high, so such a compound's gap is typically 0.6 to 1.1 eV too narrow, and can close."], "caution": "Some of these results are doubtful; see the notes after them.", "values": {"host_band_gap_eV": 1.23, "stable_charges": [1, 0], "transition_levels": [{"charges": "+1/0", "above_valence_band_eV": 1.22, "below_conduction_band_eV": 0.01, "kind": "shallow donor"}], "formation_energy_with_fermi_level_at_valence_band_top_eV": {"+1": -0.69, "0": 0.53, "-1": 2.52}, "formation_energy_with_fermi_level_in_mid_gap_eV": -0.07, "growth_for_these_energies": {"favours_the_defect": "most", "chemical_potentials_from_elements_at_0_K_eV": {"Hg": 0.0, "Ag": -0.08}, "in_equilibrium_with": ["elemental Hg", "solid HgS from the Materials Project", "solid Ag₄HgGe₂S₇ from the Materials Project", "solid GeS₂ from the Materials Project"]}, "opposite_growth": {"chemical_potentials_from_elements_at_0_K_eV": {"Hg": -0.48, "Ag": -0.26}, "in_equilibrium_with": ["elemental S", "solid HgS from the Materials Project", "solid Ag₄HgGe₂S₇ from the Materials Project", "solid Ag₈GeS₆ from the Materials Project"], "adds_to_formation_energy_eV": 0.3}}, "structure": {"cell": {"a": 5.627, "c": 11.701}, "sites": [["Ag", "4d", 0, 0.5, 0.25], ["Hg", "2a", 0, 0, 0], ["Ge", "2b", 0, 0, 0.5], ["S", "8i", 0.2232, 0.2232, 0.3837]], "relaxed_in": "r²SCAN", "starting_structure": "a calculated one from the Alexandria database"}, "ground_state": {"method": "r²SCAN", "program": "our DFT code", "energy_above_hull_meV_per_atom": 11, "magnetic_order": "none"}, "notes_on_the_results": {"notes": ["Charges from +1 to −1 were calculated, in a supercell of 48 atoms whose images lie 10.6 Å apart. There, at one mean-value k-point, away from Γ, VASP relaxed eleven defect structures with PBEsol, and then, with r²SCAN, the best at each charge that the defect held. A relaxation stops, often at its first step in the second functional, once it is predicted to gain under 4 meV more in the first or 8 meV in the second, and that gain is counted. One that runs out of steps may have up to 50 meV left. The size correction (after Kumagai and Oba) uses a static permittivity of 10.2 to 15.4 by axis, from our DFT code's perturbation theory with r²SCAN. That functional gives this crystal a direct gap of only 0.55 eV, so the permittivity is a rough one, from a coarse k-mesh that avoids the points of high symmetry.", "Aligned by the mean electrostatic potential, HSE06's valence-band top lies 0.46 eV below r²SCAN's, and its conduction-band bottom 0.23 eV above r²SCAN's, whose gap is 0.54 eV with the supercell's settings. These values leave out spin–orbit coupling, which narrows the ground state's gap by 0.03 eV. Unless it is said below, a deep level stays put while those edges move, so its depth changes by that edge's shift.", "The level (+1/0) is shallow: no deeper state of its electron was found by a search that began in PBEsol, and a hydrogen-like model with a calculated band mass of 0.14 free-electron masses binds it by roughly 0.011 eV. No negative state was found to be stable in the gap (though the crossing (+1/−1) lies only 0.38 eV inside the conduction band).", "At a charge of +1, it has 4 S at 2.59 Å, where Ag had 4 S at 2.54 Å.", "At a charge of −1 it or the atoms near it can rearrange, but the best such structure that was found misses being stable by 0.77 eV where it comes nearest: it has 2 S at 2.58 to 2.93 Å, 1 Hg at 2.75 Å and 1 Ag at 2.95 Å, where Ag had 4 S at 2.54 Å (of which 2 S are now 3.15 to 3.99 Å away), and lies 1.9 Å off the site.", "These energies put the crystal 2 meV per atom above its competing phases of other formulas, which is within the functional's error, so it is taken as level with them, which narrows the chemical potentials' range or fixes them.", "At a charge of −1 the extra electrons spread widely from each of the search's usual starting structures that settled in PBEsol, whose conduction band lies too low. So four distorted starting structures were relaxed again at a k-point where that band lies 0.25 eV higher. The lowest structure that kept those electrons localised was relaxed in r²SCAN at the usual k-point, and kept them there too.", "With the Fermi level less than 0.69 eV above the valence-band top its energy is below zero, so it would form until it had pushed the Fermi level back.", "The remaining notes are on the crystal's structure and ground state.", "The crystal lies 11 meV per atom above another structure of this formula, one from the Materials Project in space group Pc."], "on_the_method": {"known_error": "This sort of defect wasn't checked systematically, but donors' levels deeper than 0.1 eV were 0.4 eV from measured ones on average, and anion vacancies' 0.6 eV; formation energies were 0.5 eV off for Schottky and Frenkel pairs, nearly all in halides, and a like calculation of neutral oxygen vacancies was 0.8 eV off."}}, "run_times": {"this_property": ["Our DFT code, HSE06 single point with band energies (8 atoms, 75 k-points, bands at 3 k-points): 53 s on 16 vCPUs (AMD EPYC).", "Our DFT code, r²SCAN single point with band energies (8 atoms, 5×5×5 k-mesh, bands at 4 k-points): 11 s on 4 vCPUs (AMD EPYC).", "Our DFT code, r²SCAN DFPT permittivity and Born charges with their ground state (8 atoms, 75 k-points): 4.5 min on 4 vCPUs (AMD EPYC).", "Our DFT code, r²SCAN DFPT Γ-point phonons with their ground state (8 atoms, 75 k-points): 8.2 min on 16 vCPUs (AMD EPYC).", "pydefect, finite-size charge corrections, 11 runs: 2 to 3 s each on 4 vCPUs (AMD EPYC), summing to 23 s.", "Its runs, timed or not, include those on the perfect crystal, and any on an element, but not those behind its hull of competing phases."]}}